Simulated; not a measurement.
{"formula": "LiHAt", "space_group": "C2/m", "property": "refractive index and optical absorption", "method": {"name": "r²SCAN with spin–orbit coupling, by independent particles, with the shift that would give HSE06's gap without the coupling, and without excitons, local fields or phonons", "program": "dft", "known_error": "In our tests it missed 15 measured gaps of compounds of Tl, Pb or Bi by 0.4 eV on average, mostly too low, and eight refractive indices were 4% too high."}, "notes": ["Each transition is smeared by 0.1 eV, which limits how well an onset is placed.", "Local fields would lower the index and the absorption most for light polarised perpendicular to its layers. In our tests on four layered semiconductors, that index less the one within the layers was 0.2 to 0.6 too high, so a large birefringence may be half the real one, and a small one many times too small or of the wrong sign.", "The onsets rest on HSE06's gap, which is too narrow in such halides, and leave out excitons, which lower a real edge and so take back part of that error. In our tests on five, that gap lay from 1.5 eV under the measured edge of absorption to 0.3 above it.", "The remaining notes are on the crystal's structure and ground state.", "Nearly all the compounds of At from which the hull is built are copies of like elements' compounds, so a missing competing phase is likelier than usual.", "Spin–orbit coupling, left out unless a result names it, is strong in At. In our r²SCAN tests it raised four astatides' formation energies by 0.2 eV per At atom, lowered KAtF₄'s by as much, and narrowed the astatides' gaps by up to 0.9 eV.", "The gap in r²SCAN+rVV10 is typically 20 to 30% too narrow, by our tests.", "With spin–orbit coupling a gap in r²SCAN+rVV10 is usually too narrow, so it needn't be nearer the real one than the gap without."], "structure": {"cell": {"a": 8.179, "b": 4.746, "c": 8.427, "beta": 90.24}, "sites": [["Li", "4i", 0.1677, 0, 0.3762], ["H", "4i", 0.4627, 0, -0.0254], ["At", "4i", 0.1671, 0, 0.7198]], "relaxed_in": "r²SCAN+rVV10", "starting_structure": "a guess, made by putting other elements into another crystal's structure, with its cell estimated from like compounds, by learned potentials and a fit to DFT's volumes"}, "values": {"refractive_index_at_long_wavelengths": 1.85, "electronic_permittivity": 3.44, "refractive_index_at_589_nm": 1.92, "refractive_index_at_589_nm_by_polarisation": {"at 23° from c": 1.89, "along b": 1.92, "at 23° from a": 1.95}, "birefringence_at_long_wavelengths": 0.052, "birefringence_at_589_nm": 0.061, "abbe_number": 18, "onset_of_direct_absorption_at_1_per_μm_eV": 4.1, "onset_above_band_gap_eV": 0.04, "onset_of_direct_absorption_at_10_per_μm_eV": 4.39, "direct_absorption_at_589_nm_per_μm": 0, "efficiency_of_an_ideal_solar_cell_0.5_μm_thick_by_direct_absorption_percent": 0.0}, "ground_state": {"method": "r²SCAN+rVV10", "program": "dft", "energy_above_hull_meV_per_atom": 27, "magnetic_order": "none"}, "notes_on_the_results": {"notes": ["Every transition is moved up by 0.30 eV, which without the coupling would make the least direct gap 4.97 eV, as in HSE06. The coupling narrows r²SCAN's least direct gap by 0.87 eV, to 3.80 eV, which the shift makes 4.10 eV. It narrows r²SCAN's band gap by 0.89 eV, and the same change turns the 4.95 eV in HSE06 into 4.06 eV.", "The polarisations' onsets lie close together: their spread, from where one reaches 1 per μm to where all do, is 0.07 eV.", "Up to 11 eV, the mean ε₂, smoothed by 0.1 eV, has peaks of 6.2 at 7.5 eV and 2.8 at 10.1 eV.", "Without the coupling, by the same functional and shift, absorption would reach 1 per μm at 4.97 eV, which is 0.02 eV above its band gap of 4.95 eV; the index at 589 nm would be 1.88; the Abbe number would be 22.7; a film's efficiency would be 0.0%."]}, "run_times": {"this_property": ["r²SCAN single point, 2 runs (6 atoms): 7 s (64 k-points) and 15 s (256 k-points) on 4 vCPUs (Intel Xeon).", "r²SCAN single point with band energies, 3 runs (6 atoms, 64 k-points): from 7 s (bands at 11 k-points) to 18 s (bands at 121 k-points) on 4 vCPUs (Intel Xeon), summing to 33 s.", "HSE06 single point with band energies (6 atoms, 36 k-points, bands at 3 k-points): 16 s on 16 vCPUs (Intel Xeon).", "r²SCAN+SOC single point with band energies (6 atoms, 64 k-points, with a search for the band edges over many further k-points): 1.7 min on 16 vCPUs (Intel Xeon).", "r²SCAN+SOC single point with independent-particle optics (6 atoms, 144 k-points, 3,888-point k-mesh for the optics, 60 empty bands): 19 min on 16 vCPUs (Intel Xeon).", "r²SCAN single point with independent-particle optics (6 atoms, 144 k-points, 3,888-point k-mesh for the optics, 30 empty bands): 1.7 min on 16 vCPUs (Intel Xeon).", "r²SCAN single point with independent-particle optics (6 atoms, 96 k-points, 30 empty bands, k·p interpolation between the k-points): 2.9 min on 4 vCPUs (Intel Xeon).", "Together these used 6.3 vCPU-hours."]}}